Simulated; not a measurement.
{"formula": "Li2Mn2Br7", "space_group": "C2/m", "property": "refractive index and optical absorption", "method": {"name": "r²SCAN+U+rVV10 by independent particles, moved to HSE06's gap, without excitons, local fields, phonons or spin–orbit coupling", "program": "dft", "known_error": "We have no test on magnets, and in our tests on 54 other crystals with direct gaps over 1.2 eV, it missed the refractive index measured below the gap by 3% on average."}, "notes": ["In a magnet one shift for all transitions is crude, and those within an ion's own shell, which colour many such crystals, are missing.", "HSE06 can hold up moments and open a false gap in a compound that is really a metal, as many with one d electron or a mixed valence are.", "The onsets share the error of HSE06's gap. We have no test on such magnets, and in our tests on 44 magnetic insulators of 3d metals HSE06 missed the measured gap by 0.7 eV on average.", "The remaining notes are on the crystal's structure and ground state.", "In our tests on five chlorides and bromides, the gap in r²SCAN with a U was up to 1.5 eV too narrow.", "r²SCAN+U+rVV10 can choose the wrong magnetic order, or give one to a crystal that really has none."], "caution": "Some of these results are doubtful; see the notes after them.", "structure": {"cell": {"a": 7.971, "b": 12.065, "c": 6.712, "beta": 87.65}, "sites": [["Li", "4g", 0, 0.2766, 0], ["Mn", "4i", 0.2924, 0, 0.6292], ["Br", "2c", 0, 0, 0.5], ["Br", "4i", 0.4031, 0, 0.2584], ["Br", "8j", 0.2471, 0.1894, 0.7688]], "relaxed_in": "r²SCAN+U+rVV10 (U = 1.7 eV on Mn)", "starting_structure": "a calculated one from the Alexandria database"}, "values": {"refractive_index_at_long_wavelengths": 2.51, "electronic_permittivity": 6.63, "refractive_index_at_589_nm": 1.33, "refractive_index_at_589_nm_by_polarisation": {"at 21° from a": 0.94, "at 15° from b": 1.35, "at 27° from c": 1.69}, "birefringence_at_long_wavelengths": 1.306, "birefringence_at_589_nm": 0.746, "abbe_number": null, "onset_of_direct_absorption_at_1_per_μm_eV": 0.93, "onset_above_band_gap_eV": 0.03, "onset_of_direct_absorption_at_10_per_μm_eV": 1.04, "direct_absorption_at_589_nm_per_μm": 12, "efficiency_of_an_ideal_solar_cell_0.5_μm_thick_by_direct_absorption_percent": 28.9}, "ground_state": {"method": "r²SCAN+U+rVV10", "program": "dft", "energy_above_hull_meV_per_atom": 119, "magnetic_order": "antiferromagnetic"}, "notes_on_the_results": {"notes": ["Every transition is moved up by 0.39 eV, which makes the least direct gap 0.92 eV, as in HSE06. The band gap in HSE06 is 0.90 eV, and without phonons nothing is absorbed between the two.", "The transition across r²SCAN+U+rVV10's least direct gap is weak: its Kane energy 2|p|²/m is 0.57 eV, as a mean over polarisations. No transition at that point up to 3.0 eV higher has a mean Kane energy of 1 eV.", "Some polarisation reaches 1 per μm at 0.92 eV, and at 1.18 eV all of them do, a spread of 0.25 eV. The first polarisation lies at 44° from a and the last at 20° from b, 87° apart.", "Up to 8 eV, the mean ε₂, smoothed by 0.1 eV, has peaks of 12 at 1.2 eV and 1.9 at 5.0 eV.", "Light of 589 nm lies above the direct gap, so the index there is the real part of a complex one, which we haven't tested and which can change fast with the wavelength. The mean index rises by 0.0868 from 656 to 486 nm, for an Abbe number of 3.8, which doesn't count, since the crystal absorbs at or near those wavelengths.", "The mean indices, the absorption, its onsets and the efficiency are from n and k averaged over the three principal polarisations, whose permittivities are the eigenvalues of the complex tensor. The electronic permittivity is the mean of those eigenvalues in the static limit, and so needn't be the mean index squared. At 589 nm the three polarisations have indices of 0.95, 1.35 and 1.69, and coefficients 4πk/λ of 21, 11 and 3.9 per μm. The onsets that are given for single polarisations are for linear ones, which needn't be these. Where the polarisations differ much, a real film or powder can be far from their mean, depending on its grains' size and orientation. Strong transitions at lower photon energies push at least one polarisation's ε₁ near or below zero there. Local fields and those transitions' lifetimes would move and weaken that resonance, so the values at this wavelength are only rough.", "Sunlight (AM1.5G) offers 52.1 mA/cm² above the band gap of 0.90 eV, of which a film 500 nm thick on a mirror, with no reflection at its front, absorbs 51.3. With only the radiative loss of a perfect absorber with that gap, a film's efficiency would be 28.9%."]}, "run_times": {"this_property": ["HSE06 single point with band energies, 2 runs (22 atoms, 12 k-points, bands at 8 k-points, spin-polarised): 46 to 57 s each on 32 vCPUs (Intel Xeon).", "PBEsol+U single point, 2 runs (22 atoms, 4 k-points, spin-polarised): 8 s each on 4 vCPUs (Intel Xeon).", "PBEsol+U search for the lowest filling of the orbitals (22 atoms, 4 k-points, spin-polarised, light settings): 12 s on 4 vCPUs (Intel Xeon).", "r²SCAN+U+rVV10 single point with independent-particle optics (22 atoms, 80 k-points, 40-point k-mesh for the optics, 219 bands, k·p interpolation between the k-points, spin-polarised): 2.8 min on 16 vCPUs (Intel Xeon).", "r²SCAN+U+rVV10 single point with independent-particle optics (22 atoms, 80 k-points, 1 k-point for the optics, 55 empty bands, spin-polarised): 97 s on 16 vCPUs (Intel Xeon).", "Together these used 2.1 vCPU-hours."]}}